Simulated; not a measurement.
{"material": "AlN with B on 12.5% of the cation sites and La on 12.5% of the cation sites, stress-free", "wanted": "its permittivity, stiffness and piezoelectric constants", "series": ["AlN with 6 B on cation sites and 6 X on cation sites, in a cell of 48 formula units, stress-free: the element X changes", "AlN with n B on cation sites and n La on cation sites, in a cell of 48 formula units, stress-free: the number n changes", "AlN with 6 X on cation sites and 6 La on cation sites, in a cell of 48 formula units, stress-free: the element X changes"], "method": "Plane-wave PAW DFT in our DFT code, at 0 K, in a neutral periodic cell of 48 formula units, Al36B6La6N48, with a smooth cutoff centred at 570 eV (510 in HSE06). Structures were searched with the learned potential PET-MAD, and relaxed on the forces of r²SCAN+rVV10. The cations are in one fixed quasi-random arrangement. The cell's a and c are relaxed, and it keeps its hexagonal shape. Values in r²SCAN, PBEsol, LDA and HSE06 are each relaxed again in that functional, on its own lattice. Gaps are between the last filled and the first empty level on four k-points that include Γ, after a search for lower electronic states. Optical permittivities and Born charges are by perturbation theory, on k-points that our DFT code refines. The ions' harmonic response, the stiffness and the Berry phases are by finite differences on the k-point (¼, ¼, ¼), and in HSE06 on those four points.", "definitions": "Permittivities are relative and at fixed strain, stiffnesses are at fixed field, and piezoelectric constants are the proper ones. All are those of one domain, with no part from moving walls, hopping defects or a change of phase. Axis 3 is c, from a cation to the anion that it bonds along c, and the tensors are averaged about it. d33f = e33/C33 and e31f = e31 − e33·C13/C33 are a clamped film's, kt² = e33²/(e33² + ε₀·ε33·C33), and the sound speed is the longitudinal one at open circuit. The effective polar frequency is that at which one vibration with all the Born charges' strength would give the ions' part of the permittivity. The shifts are means along axis 3, for a field or a strain along it, and linearity is tested only there. Coordinations are Hoppe's effective ones.", "known_errors": ["Mean errors of r²SCAN+rVV10 against measurements at room temperature, with marks that were set beforehand: undoped wurtzites' stiffness, 5% on 15 values (mark 10%); undoped wurtzites' piezoelectric constants, 17% on 6 values (mark 20%); undoped wurtzites' static permittivity, 8% on 5 values (mark 15%); AlScN's stiffness, 5% on 14 values (mark 10%) and 8% on 6 changes with doping (mark 50%); AlScN's piezoelectric constants e, 10% on 11 values (mark 20%) and 22% on 2 changes with doping (mark 50%); AlScN's piezoelectric constants d, 13% on 7 values (mark 30%); d33 in wurtzite alloys other than AlScN, 57% on 4 values (mark 30%), which misses; their gain in d33, 37% on 6 changes with doping (mark 50%); AlN alloys' coupling, 36% on 7 values (mark 30%) and 65% on 2 changes with doping (mark 50%), which misses; AlN alloys' sound speed, 6% on 5 values (mark 7%) and 20% on 3 changes with doping (mark 50%); AlN alloys' static permittivity, 19% on 8 values (mark 20%); wurtzites' optical permittivity, 12% on 11 values (mark 10%) and 37% on 5 changes with doping (mark 50%), which misses.", "For AlN and its alloys alone, the sizes were off by these amounts: static permittivity −35 to +15% (9 values); constants e −13 to +24% (14 values); constants d −22 to +28% (9 values); coupling −4 to +94% (7 values); stiffness −16 to +14% (19 values); optical permittivity −6 to −3% (3 values).", "Most alloys' measured values are films' or resonators', and laboratories differ by up to about half, so that error may not all be the method's. Strained films, GaN's piezoelectric constants and hosts other than AlN, GaN and ZnO weren't checked against measurements.", "Against denser k-meshes, in three alloys, the semilocal permittivities, stiffnesses and e33 moved by 0.2% at most, and the shears' e by under 2%.", "In 8 polar cells VASP, along our DFT code's patterns of shifts, differed on average by 12.6% in the ions' part of ε33, 1.2% in e33 and 0.3% in C33.", "In 12 nitride alloys, the standard deviation between two or three quasi-random arrangements was 0 to 8% in e33, 1 to 12% in d33f and 0 to 5% in ε33."], "doubts": ["Some of these results are doubtful; see the notes after them."], "phases": {"wurtzite": {"static_permittivity_33": {"r²SCAN+rVV10": 13.73, "r²SCAN": 13.81, "PBEsol": 14.69, "LDA": 14.4, "HSE06": 13.49}, "static_permittivity_11": {"r²SCAN+rVV10": 12.54, "r²SCAN": 12.64, "PBEsol": 13.26, "LDA": 13.17, "HSE06": 12.24}, "optical_permittivity_33": {"r²SCAN+rVV10": 5.13, "r²SCAN": 5.1, "PBEsol": 5.66, "LDA": 5.6, "HSE06": 4.9}, "optical_permittivity_11": {"r²SCAN+rVV10": 5.03, "r²SCAN": 5.0, "PBEsol": 5.54, "LDA": 5.48, "HSE06": 4.8}, "e33_C_per_m2": {"r²SCAN+rVV10": 1.65, "r²SCAN": 1.6, "PBEsol": 1.72, "LDA": 1.8, "HSE06": 1.64}, "e31_C_per_m2": {"r²SCAN+rVV10": -0.13, "r²SCAN": -0.18, "PBEsol": -0.12, "LDA": 0.01, "HSE06": -0.23}, "e15_C_per_m2": {"r²SCAN+rVV10": -0.71, "r²SCAN": -0.66, "PBEsol": -0.73, "LDA": -0.78, "HSE06": -0.67}, "d33_pm_per_V": {"r²SCAN+rVV10": 8.2, "r²SCAN": 8.0, "PBEsol": 9.5, "LDA": 9.4, "HSE06": 8.3}, "d31_pm_per_V": {"r²SCAN+rVV10": -3.2, "r²SCAN": -3.1, "PBEsol": -3.8, "LDA": -3.8, "HSE06": -3.4}, "d15_pm_per_V": {"r²SCAN+rVV10": -9.0, "r²SCAN": -8.3, "PBEsol": -10.2, "LDA": -10.6, "HSE06": -8.4}, "d33f_pm_per_V": {"r²SCAN+rVV10": 5.71, "r²SCAN": 5.59, "PBEsol": 6.45, "LDA": 6.42, "HSE06": 5.75}, "e31f_C_per_m2": {"r²SCAN+rVV10": -0.76, "r²SCAN": -0.78, "PBEsol": -0.8, "LDA": -0.7, "HSE06": -0.86}, "thickness_coupling_kt2_percent": {"r²SCAN+rVV10": 7.2, "r²SCAN": 6.8, "PBEsol": 7.9, "LDA": 8.3, "HSE06": 7.3}, "C33_GPa": {"r²SCAN+rVV10": 289, "r²SCAN": 286, "PBEsol": 267, "LDA": 280, "HSE06": 286}, "C11_GPa": {"r²SCAN+rVV10": 222, "r²SCAN": 230, "PBEsol": 202, "LDA": 188, "HSE06": 235}, "C12_GPa": {"r²SCAN+rVV10": 97, "r²SCAN": 100, "PBEsol": 88, "LDA": 80, "HSE06": 101}, "C13_GPa": {"r²SCAN+rVV10": 110, "r²SCAN": 108, "PBEsol": 105, "LDA": 110, "HSE06": 109}, "C44_GPa": {"r²SCAN+rVV10": 79, "r²SCAN": 80, "PBEsol": 72, "LDA": 74, "HSE06": 80}, "sound_speed_along_c_km_per_s": {"r²SCAN+rVV10": 8.91, "r²SCAN": 8.88, "PBEsol": 8.59, "LDA": 8.72, "HSE06": 8.87}, "gap_eV": {"r²SCAN+rVV10": 2.75, "r²SCAN": 2.74, "PBEsol": 2.3, "LDA": 2.38, "HSE06": 3.54}, "lattice_constants_A": {"r²SCAN+rVV10": [3.203, 5.044], "r²SCAN": [3.212, 5.049], "PBEsol": [3.206, 5.045], "LDA": [3.176, 5.01], "HSE06": [3.208, 5.034]}, "what_explains_them_in_r²SCAN+rVV10": {"c_over_a": 1.575, "mean_u": 0.3797, "least_and_most_buckling_of_a_column_A": [0.28, 0.88], "volume_per_cation_site_A3": 22.41, "density_g_per_cm3": 3.925, "by_element": {"Al": {"coordination": 3.9, "bond_A": 1.902, "bader_charge_e": 2.49, "born_charge_11_33_e": [2.61, 2.77], "shift_against_N_pm_per_MV_per_cm": 0.33, "shift_against_N_pm_per_percent_of_strain": 0.97}, "La": {"coordination": 4.0, "bond_A": 2.352, "bader_charge_e": 1.83, "born_charge_11_33_e": [3.94, 3.94], "shift_against_N_pm_per_MV_per_cm": 0.64, "shift_against_N_pm_per_percent_of_strain": 1.9}, "B": {"coordination": 3.0, "bond_A": 1.495, "bader_charge_e": 2.26, "born_charge_11_33_e": [2.11, 2.46], "shift_against_N_pm_per_MV_per_cm": 0.18, "shift_against_N_pm_per_percent_of_strain": 0.06}, "N": {"coordination": 2.8, "bond_A": 1.781, "bader_charge_e": -2.38, "born_charge_11_33_e": [-2.72, -2.87]}}, "largest_shear_stress_that_the_held_shape_leaves_GPa": 2.6, "effective_polar_frequency_11_33_per_cm": [486, 483], "ions'_part_of_the_permittivity_33": {"linear": 8.6, "between fields of ±1 MV/cm": 8.61}, "with_the_ions_clamped": {"e33_C_per_m2": -0.54, "C33_GPa": 415}, "ions'_part_of_e33_C_per_m2": {"linear": 2.19, "between strains of ±0.5%": 2.2}}}}, "changes": {"from": "AlN, stress-free", "the wurtzite phase's static permittivity along c": {"r²SCAN+rVV10": 4.58, "r²SCAN": 4.64, "PBEsol": 4.9, "LDA": 4.87, "HSE06": 4.34, "methods_agree_on_the_sign": "yes"}, "the wurtzite phase's e33, in C/m²": {"r²SCAN+rVV10": 0.14, "r²SCAN": 0.14, "PBEsol": 0.13, "LDA": 0.16, "HSE06": 0.11, "methods_agree_on_the_sign": "yes"}, "the wurtzite phase's d33 with its plane clamped, in pm/V": {"r²SCAN+rVV10": 1.79, "r²SCAN": 1.78, "PBEsol": 1.97, "LDA": 1.99, "HSE06": 1.73, "methods_agree_on_the_sign": "yes"}, "the wurtzite phase's thickness coupling kt², in %": {"r²SCAN+rVV10": 0.4, "r²SCAN": 0.4, "PBEsol": 0.3, "LDA": 0.4, "HSE06": 0.2, "methods_agree_on_the_sign": "yes"}, "the wurtzite phase's C33, in GPa": {"r²SCAN+rVV10": -95, "r²SCAN": -98, "PBEsol": -87, "LDA": -91, "HSE06": -95, "methods_agree_on_the_sign": "yes"}}, "r²SCAN+rVV10_structure_of_the_wurtzite_phase": {"cell_A": [[9.608, 0.0, 0.0], [0.0, 11.095, 0.0], [0.0, 0.0, 10.089]], "fractional_positions": {"Al": "0.9978 0.0152 0.9932; 0.1608 0.2391 0.9844; 0.9979 0.1611 0.2429; 0.1737 0.4040 0.2274; 0.9845 0.0053 0.4988; 0.1345 0.2487 0.4920; 0.9871 0.1698 0.7452; 0.1364 0.4028 0.7615; 0.0128 0.5112 0.9893; 0.0106 0.6772 0.2637; 0.1753 0.9427 0.2730; 0.9866 0.4932 0.5116; 0.1695 0.7671 0.4869; 0.0037 0.6755 0.7426; 0.1452 0.9280 0.7208; 0.3267 0.1620 0.2629; 0.5088 0.3922 0.2565; 0.4972 0.2243 0.5070; 0.3466 0.4851 0.9798; 0.5008 0.7719 0.9687; 0.4894 0.9292 0.2364; 0.4994 0.7474 0.5216; 0.4760 0.9181 0.7346; 0.8353 0.2453 0.9963; 0.6735 0.1502 0.2573; 0.6680 0.9792 0.4931; 0.8188 0.2411 0.5126; 0.6629 0.1412 0.7490; 0.8269 0.4112 0.7550; 0.6704 0.5091 0.9989; 0.8427 0.7541 0.9895; 0.8558 0.9175 0.2393; 0.6596 0.4891 0.5266; 0.8339 0.7436 0.5147; 0.6729 0.6708 0.7504; 0.8232 0.9185 0.7523", "La": "0.1892 0.7780 0.0147; 0.4881 0.2208 0.9941; 0.3399 0.6473 0.2485; 0.3198 0.4794 0.5294; 0.8532 0.4234 0.2535; 0.6630 0.7013 0.2555", "B": "0.2957 0.0022 0.9162; 0.2748 0.0432 0.5204; 0.3600 0.1342 0.7427; 0.5256 0.4684 0.7869; 0.3986 0.6461 0.7862; 0.7270 0.0137 0.0161", "N": "0.0121 0.0030 0.1826; 0.1635 0.2392 0.1770; 0.9777 0.1637 0.4323; 0.1199 0.4014 0.4098; 0.9751 0.0098 0.6845; 0.1303 0.2638 0.6729; 0.9949 0.1735 0.9326; 0.1721 0.4071 0.9374; 0.0577 0.5338 0.1685; 0.1573 0.7796 0.2756; 0.9804 0.6512 0.4451; 0.1723 0.9583 0.4621; 0.9988 0.5041 0.6988; 0.1395 0.7709 0.6712; 0.9948 0.6673 0.9250; 0.1524 0.9533 0.9084; 0.3294 0.0107 0.1988; 0.5043 0.2267 0.2270; 0.3107 0.1615 0.4542; 0.5210 0.3907 0.4470; 0.3155 0.0203 0.6620; 0.4826 0.2012 0.7008; 0.3004 0.1356 0.8836; 0.5223 0.4257 0.9210; 0.3491 0.4450 0.1665; 0.4753 0.7866 0.1453; 0.3359 0.6767 0.4740; 0.5331 0.8850 0.4149; 0.3932 0.5206 0.7380; 0.4910 0.7438 0.7185; 0.3637 0.6530 0.9262; 0.4176 0.9235 0.9085; 0.6869 0.9952 0.1628; 0.8302 0.2265 0.1814; 0.6672 0.1457 0.4478; 0.8220 0.4082 0.4870; 0.6547 0.9801 0.6844; 0.8131 0.2436 0.7019; 0.6988 0.1266 0.9400; 0.8400 0.4171 0.9524; 0.6402 0.4981 0.1819; 0.8742 0.7611 0.1715; 0.6629 0.6550 0.4917; 0.8411 0.9043 0.4313; 0.6592 0.4972 0.7181; 0.8318 0.7555 0.7001; 0.6729 0.6789 0.9435; 0.8275 0.9270 0.9468"}}, "notes_on_the_results": {"doubts": ["The wurtzite phase's softest strain has a modulus of 43 GPa in r²SCAN+rVV10, 50 GPa in r²SCAN, 39 GPa in PBEsol, 23 GPa in LDA and 53 GPa in HSE06, so the constants d that involve it are uncertain."]}, "run_times": ["one phase's search with PET-MAD, and its r²SCAN+rVV10 relaxations in our DFT code, 2 runs (96 atoms): 313 to 324 s each on 8 vCPUs (AMD EPYC, Intel Xeon).", "r²SCAN+rVV10 relaxations and responses to fields and strains, for 1 phase, in our DFT code (96 atoms): 859 s on 16 vCPUs (AMD EPYC).", "the phases relaxed again in r²SCAN, in our DFT code, with steps from PET-MAD (96 atoms): 84 s on 8 vCPUs (Intel Xeon).", "r²SCAN relaxations and responses to fields and strains, for 1 phase, in our DFT code (96 atoms): 544 s on 16 vCPUs (AMD EPYC).", "the phases relaxed again in PBEsol, in our DFT code, with steps from PET-MAD (96 atoms): 57 s on 8 vCPUs (Intel Xeon).", "PBEsol relaxations and responses to fields and strains, for 1 phase, in our DFT code (96 atoms): 796 s on 16 vCPUs (Intel Xeon).", "the phases relaxed again in LDA, in our DFT code, with steps from PET-MAD (96 atoms): 106 s on 8 vCPUs (Intel Xeon).", "LDA relaxations and responses to fields and strains, for 1 phase, in our DFT code (96 atoms): 747 s on 16 vCPUs (Intel Xeon).", "HSE06 relaxations and responses to fields and strains, for 1 phase, in our DFT code (96 atoms): 4,591 s on 16 vCPUs (AMD EPYC)."]}